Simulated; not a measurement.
{"formula": "Fr2SnPo3", "space_group": "C2/m", "property": "Mössbauer parameters", "of": {"nucleus": "119Sn"}, "method": {"name": "r²SCAN+rVV10", "program": "dft", "known_error": "In our tests its isomer shifts missed 27 measured ones by 0.12 mm/s on average, and its splittings were typically a quarter off, and too large for tin(II)."}, "notes": ["The parameters are for atoms at rest. Velocities are for the γ ray of 23.87 keV. The splitting has the sign of eQVzz, for the excited level's tabulated quadrupole moment Q of −132 mb (Stone, IAEA, INDC(NDS)-0833, 2021).", "The isomer shift is against CaSnO₃ or SnO₂, from the density at the nucleus by a straight line that is fitted to the measured shifts of 27 sites. How well it ranks similar crystals hasn't been tested.", "Spin–orbit coupling is left out, which can move the gradients at and beside Sn and Po. In our tests it moved some heavy elements' by next to nothing, and Bi's in Bi₂Se₃ by over half.", "The remaining notes are on the crystal's structure and ground state.", "Nearly all the compounds of Fr and Po from which the hull is built are copies of like elements' compounds, so a missing competing phase is likelier than usual.", "The ground state's two gaps alone don't show whether spin–orbit coupling has inverted the bands.", "Without spin–orbit coupling, the gap in r²SCAN+rVV10 of a compound of Pb, Bi or Po can be far wider than the real one, as it is in PbTe and Bi₂Te₃.", "With spin–orbit coupling a gap in r²SCAN+rVV10 is usually too narrow, unless the bands are inverted, so it needn't be nearer the real one than the gap without."], "structure": {"cell": {"a": 14.887, "b": 8.039, "c": 11.22, "beta": 118.34}, "sites": [["Fr", "4i", 0.1073, 0, 0.3752], ["Fr", "4i", 0.2971, 0, 0.1505], ["Sn", "4i", 0.3858, 0, 0.8056], ["Po", "4g", 0, 0.235, 0], ["Po", "4i", 0.184, 0, 0.7586], ["Po", "4i", 0.4154, 0, 0.5754]], "relaxed_in": "r²SCAN+rVV10", "starting_structure": "a guess, made by putting other elements into another crystal's structure, with its cell estimated from like compounds, by learned potentials and a fit to DFT's volumes"}, "values": {"sites": {"Sn": {"isomer_shift_mm_per_s": 1.96, "quadrupole_splitting_mm_per_s": 0.92, "Vzz_1e21_V_per_m2": -10.3, "asymmetry": 0.72, "Vzz_axis": "at 34° to its shortest bond (to Po)"}}}, "ground_state": {"method": "r²SCAN+rVV10", "program": "dft", "energy_above_hull_meV_per_atom": 28, "magnetic_order": "none"}, "notes_on_the_results": {"notes": ["By Löwdin's projections, Sn's valence shell holds 1.43 s and 2.35 p electrons, of which the p orbital along the axis of Vzz holds 0.82 electrons, and the two across it 0.76 each on average. These counts move charge from anions to cations, so they compare only between sites with like neighbours, and to about 0.03 electron. In our tests an imbalance of under 0.2 electron followed the gradient poorly. In a few test crystals an s electron was worth about +3.6 mm/s of shift, and a p electron −0.4."]}, "run_times": {"this_property": ["r²SCAN+rVV10 single point with electric field gradients (12 atoms, 72 k-points): 19 s on 16 vCPUs (AMD EPYC).", "r²SCAN+rVV10 single point (12 atoms, 72 k-points): 20 s on 16 vCPUs (AMD EPYC).", "Together these used 10 vCPU-minutes."]}}